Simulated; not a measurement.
{"formula": "Na2ScMoO4", "space_group": "P2/m", "property": "a calculation that gave no result", "of": {"calculation": "magnetocrystalline anisotropy", "settings": {"functional": "r2SCAN", "self-consistent": false}}, "method": {"name": "magnetocrystalline anisotropy, for the crystal as relaxed in r²SCAN+U (U = 2.7 eV on Mo)", "program": "dft"}, "notes": ["The remaining notes are on the crystal's structure and ground state.", "The gap in r²SCAN+U may be too narrow, but a U on Mo or W can also open a gap in a crystal that is really a metal.", "r²SCAN+U can choose the wrong magnetic order, or give one to a crystal that really has none."], "caution": "The crystal's structure or ground state is in some doubt; see the notes after the results.", "structure": {"cell": {"a": 5.483, "b": 3.149, "c": 5.7, "beta": 108.61}, "sites": [["Na", "1a", 0, 0, 0], ["Na", "1e", 0.5, 0.5, 0], ["Sc", "1f", 0, 0.5, 0.5], ["Mo", "1g", 0.5, 0, 0.5], ["O", "2m", 0.2315, 0, 0.7073], ["O", "2n", 0.2578, 0.5, 0.2888]], "relaxed_in": "r²SCAN+U (U = 2.7 eV on Mo)", "starting_structure": "a calculated one from the Alexandria database"}, "ground_state": {"method": "r²SCAN+U", "program": "dft", "energy_above_hull_meV_per_atom": 0, "magnetic_order": "antiferromagnetic"}, "notes_on_the_results": {"notes": ["The anisotropy is not settled, since second variation couldn't be solved, and self-consistent runs alone aren't made for an order of so low a symmetry. The finest k-mesh has 48 points, with a smearing of 0.05 eV.", "The remaining notes are on the crystal's structure and ground state.", "A U works against bonds between atoms of Mo or W, and favours moments in their place. In this crystal, atoms of Mo or W have moments, and their polyhedra share edges or faces. Not all such neighbours really bond. But if these do, their moments, their couplings and the gap may be false, and a form with shorter bonds may be more stable. An oxide may also seem much more stable than it is: of 36 with such moments, the U lowered the energy above the hull in 28, and by over 100 meV per atom in 11."]}, "run_times": {"this_calculation": ["r²SCAN single point with force-theorem magnetic anisotropy, stopped by an error (16 atoms, 48 k-points, spin-polarised): 21 s on 16 vCPUs (Intel Xeon).", "r²SCAN single point (16 atoms, 48 k-points, spin-polarised): 29 s on 4 vCPUs (Intel Xeon).", "pymatgen, Ewald sums of magnetic dipoles: 1 s on 4 vCPUs (Intel Xeon).", "Together these used 7.6 vCPU-minutes."]}}